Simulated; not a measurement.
{"formula": "NbWRh6", "space_group": "P-6m2", "property": "relaxed structure and formation energy", "method": {"name": "r²SCAN", "program": "dft", "known_error": "On alloys and other crystals with few anions or none in our tests, it missed measured formation enthalpies by 0.05 eV per atom and volumes by 1.5% on average. Its competing phases and elements may have used any of our builds. Put on one zero, their energies agreed within 0.13 meV per atom in nine of ten, but about one magnetic run in fifty ended in another state."}, "notes": ["A learned potential took the relaxation's first steps, and DFT finished it. No distortion of lower symmetry was looked for, except any that an order of spins or orbitals brings, so the crystal may be unstable against one.", "The values with spin–orbit coupling rest on a further run, with no atom moved. All the others leave it out.", "The hull is built from a list of measured and predicted phases of these elements, in the same method. Most of those were relaxed by a learned potential and then loosely by DFT, which in a few left the potential's cell as it was.", "In our tests the cohesive energies of 22 transition metals missed by 0.4 eV per atom on average, and a compound carries its elements' errors in proportion.", "The states at the Fermi level are averaged over about 0.1 eV.", "A label such as Rh1 counts that element's sites, in the structure's order.", "The formation energy is relative to bcc Nb, bcc W and fcc Rh.", "Our list of phases has no other structure of this formula, so none was compared."], "values": {"formation_energy_eV_per_atom": -0.431, "energy_above_hull_meV_per_atom": 0, "cohesive_energy_eV_per_atom": 6.31, "band_gap_eV": 0.0, "states_at_fermi_level_per_eV_per_atom": 0.61, "unenhanced_sommerfeld_coefficient_mJ_per_K2_per_mol_of_atoms": 1.44, "density_g_per_cm3": 13.04, "volume_Å3_per_atom": 14.23, "magnetic_order": "none", "formation_energy_with_spin_orbit_eV_per_atom": -0.426, "band_gap_with_spin_orbit_eV": 0.0, "states_at_fermi_level_with_spin_orbit_per_eV_per_atom": 0.61, "dimensions_of_bonding": 3, "is_polar": false, "nearest_neighbours_Å": {"Rh–Rh": 2.69, "W–Rh": 2.7, "Nb–Rh": 2.71}, "neighbours": {"Nb": "12 Rh (6 at 2.71 and 6 at 2.74 Å) [anticuboctahedron]", "W": "12 Rh (6 at 2.70 and 6 at 2.74 Å) [anticuboctahedron]", "Rh1": "8 Rh (4 at 2.69 and 4 at 2.74 Å), 2 W at 2.70 Å and 2 Nb at 2.74 Å [anticuboctahedron]", "Rh2": "8 Rh (4 at 2.69, 2 at 2.70 and 2 at 2.78 Å), 2 Nb at 2.71 Å and 2 W at 2.74 Å [anticuboctahedron]"}, "shortest_distances_of_other_pairs_Å": {"Nb–W": 3.85}, "lowest_mixture_of_other_formulas": [{"formula": "NbRh3", "space_group": "P6_3/mmc", "share_of_atoms": 0.5, "formation_energy_eV_per_atom": -0.582, "structure_is_from": "the Materials Project"}, {"formula": "WRh3", "space_group": "P6_3/mmc", "share_of_atoms": 0.5, "formation_energy_eV_per_atom": -0.28, "structure_is_from": "the Materials Project"}], "energy_above_that_mixture_meV_per_atom": -1}, "structure": {"cell": {"a": 5.483, "c": 4.373}, "sites": [["Nb", "1a", 0, 0, 0], ["W", "1d", "1/3", "2/3", 0.5], ["Rh", "3j", 0.5, 0.5, 0], ["Rh", "3k", 0.8308, 0.1692, 0.5]], "relaxed_in": "r²SCAN", "before_relaxation": {"source": "a calculated one from the Open Quantum Materials Database", "space_group": "P-6m2", "cell": {"a": 5.523, "c": 4.409}, "sites": [["Nb", "1a", 0, 0, 0], ["W", "1d", "1/3", "2/3", 0.5], ["Rh", "3j", 0.5001, 0.4999, 0], ["Rh", "3k", 0.8305, 0.1695, 0.5]]}}, "notes_on_the_results": {"notes": ["No lower state came from starting with parallel or opposed spins."]}, "run_times": {"relaxation_and_ground_state": ["The learned potential PET-MAD, first guess at the structure, which DFT may not use (8 atoms): 9 s on 4 vCPUs (Intel Xeon).", "r²SCAN single point, 10 runs (8 atoms): from 9 s (392 k-points, light settings) to 30 s (392 k-points, spin-polarised, light settings) on 4 vCPUs (AMD EPYC), summing to 2.8 min.", "r²SCAN single point, 2 runs (16 atoms, spin-polarised, light settings): 13 s (196 k-points) and 24 s (192 k-points) on 16 vCPUs (AMD EPYC).", "r²SCAN relaxation (8 atoms, 441 k-points, 5 steps): 17 s on 4 vCPUs (AMD EPYC).", "r²SCAN single point with band energies (8 atoms, 441 k-points, bands at 166 k-points): 25 s on 4 vCPUs (AMD EPYC).", "r²SCAN single point with density of states (8 atoms, 189 k-points, 1,512-point k-mesh for the density of states): 16 s on 4 vCPUs (AMD EPYC).", "r²SCAN+SOC single point with density of states (8 atoms, 189 k-points, 1,512-point k-mesh for the density of states): 19 s on 16 vCPUs (AMD EPYC).", "Together these used 31 vCPU-minutes."]}}